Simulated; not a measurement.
{"subject": "InAs with O on 6.25% of the As sites (1.1×10²¹ cm⁻³)", "series": ["Dopants on 6.25% of the As sites of InAs (1.1×10²¹ cm⁻³)", "O on As in InAs"], "host": {"name": "InAs", "space_group": "F-43m", "conventional_vectors_ang": {"a": [6.082, 0.0, 0.0], "b": [0.0, 6.082, 0.0], "c": [0.0, 0.0, 6.082]}, "about": "Its lattice was relaxed beforehand in our DFT code, with r²SCAN+rVV10.", "conduction_edge_at": "Γ", "valence_edge_at": "Γ"}, "cell": {"about": "One neutral dopant in a periodic cell with the undoped lattice, so the dopants form an ordered array, all of them substitutional, with no pairs, clusters or compensating defects. It doesn't show whether so much can be dissolved, or how much of it would be active in a real sample. In particular, one neutral dopant can't form a negative DX centre by taking another's electron.", "formula": "In16As15O", "nearest_dopants_apart_ang": 10.5, "vectors_ang": [[-6.082, 6.082, 6.082], [6.082, -6.082, 6.082], [6.082, 6.082, -6.082]]}, "structure": {"method": "r²SCAN in VASP 6.6.1 (our patched build), on a k-mesh of 3×3×3, through Γ, with our own optimiser. PBEsol first relaxed 6 starts with no symmetry in a cell of 64 atoms: the dopant on its site, with its neighbours moved out or in, with a bond broken in either of two ways, and shaken. r²SCAN then relaxed the lowest few there, each with the symmetry that it nearly had, and the best once more with no symmetry and a bond stretched. The lowest, and up to three others that might be lower at this concentration, were then relaxed in this cell. A form with less symmetry is taken only if it's lower by about 0.03 eV. In r²SCAN, a dopant whose valence differs from the replaced atom's began with a moment, and unless one is given lost it, or was lower without it. A hybrid's own relaxation, which wasn't run, might trap a carrier that this leaves free.", "site": "As site, beside 4 In", "point_group": "-43m", "keeps_the_site's_symmetry": true, "dopant's_move_ang": 0.0, "bonds_ang": ["In 2.318", "In 2.318", "In 2.318", "In 2.318"], "the_replaced_atom's_bonds_ang": ["In 2.634", "In 2.634", "In 2.634", "In 2.634"], "atoms_near_the_dopant_ang": ["O 0.000 0.000 0.000", "In -1.338 1.338 1.338", "In -1.338 -1.338 -1.338", "In 1.338 -1.338 1.338", "In 1.338 1.338 -1.338"]}, "lattice_strain": {"method": "r²SCAN in VASP 6.6.1 (our patched build): the doped cell's stress, less the undoped cell's and corrected for the plane waves' cutoff and the forces left on its atoms, over the host's stiffness. This is the strain that would free the cell, to first order, averaged over the dopant's orientations. It includes the free carriers' own effect. The bands below are at the undoped lattice, and the gap's further change is the undoped host's under this strain, in r²SCAN.", "known_error": "Against measured lattices, for 17 dopants in Si, Ge, diamond, GaAs, GaSb and two oxides, the median error in the strain over the dopants' density was 0.25 Å³, or 9%, with every sign right, which passed our check. In those oxides, Nb's in SrTiO₃ was 1% too large, and Sn's in In₂O₃ 37% too small. It has no layered host.", "mean_linear_strain_percent": -0.889, "linear_strain_over_the_dopants'_density_ang3": -8.0, "gap's_further_change_eV": 0.147}, "bands": {"method": "Each method is a self-consistent run in VASP 6.6.1 (our patched build) on the structure above, with a Gaussian smearing of 0.08 eV and no spin–orbit coupling. Our own script unfolds its orbitals by projecting them on the host's Bloch states. A doped cell's band edge is where most of the weight of the host's edge state has gone, so the dopant's own states may lie in the gap beyond it. Where the dopant splits degenerate states, an edge or valley is the mean of those that fold onto one k-point of the cell. Changes are from the same cell with no dopant, and an edge's own shift is against the mean potential at the cores of the host's atoms beyond the dopant's neighbours. A share on an atom is that of the weight within all the atoms' spheres. Carriers count as free where over half of their orbital (or 35%, if that gives a whole number of them) lies on the host's few states nearest the edge, or nearly all on its nearest dozen, and the edge itself holds some. Two filled orbitals that share one such state evenly count as one. The plane waves reach 430 eV, with the PAW files As_GW, In_d_GW and O_GW.", "known_error": "Which of a dopant's carriers are bound, and its own levels, weren't checked against measurements, and one dopant in a cell can't be a mixture of charge states. Mo on 6.25% of In₂O₃'s In sites has no free electrons here in HSE06, though measured Mo-doped films have 2 to 5×10²⁰ cm⁻³. In our tests on F in ZnO and Al in Si, a cutoff of 620 eV with finer grids moved the meta-GGAs' change of gap, Fermi level and mass by at most 1%. For Al in 54 atoms of Si, a finer k-mesh moved HSE06's by 3%, 1% and under 1%. The array's shape matters. For 147 dopants in two shapes of cell, scaled to one concentration, r²SCAN's change of gap differed by a median of 0.012 eV (28% of it), and for one in ten by over 0.04 eV, or more than its own size. ", "HSE06, a screened hybrid": {"k_mesh": "2×2×2, shifted off Γ", "spin": "It was run without spin.", "outcome": "The dopant mixes so strongly with the host's conduction band that its electrons are neither clearly free nor clearly bound, so they are given no number, Fermi level or mass.", "undoped_gap_eV": 0.382, "conduction_edge": {"note": "It isn't well defined, since the dopant spreads its weight over levels that lie well apart.", "split_between": [{"shift_eV": -0.858, "weight_percent": 71}, {"shift_eV": 1.512, "weight_percent": 23}]}, "valence_edge": {"shift_eV": -0.127, "weight_kept_percent": 85, "on_the_dopant_percent": 1.7}}, "r²SCAN, a meta-GGA": {"k_mesh": "6×6×6, shifted off Γ", "spin": "It was run without spin.", "outcome": "The dopant mixes so strongly with the host's conduction band that its electrons are neither clearly free nor clearly bound, so they are given no number, Fermi level or mass.", "conduction_edge": {"note": "It isn't well defined, since the dopant spreads its weight over levels that lie well apart.", "split_between": [{"shift_eV": -0.787, "weight_percent": 71}, {"shift_eV": 1.458, "weight_percent": 23}]}, "valence_edge": {"shift_eV": -0.128, "weight_kept_percent": 85, "on_the_dopant_percent": 1.9}}, "TASK, a meta-GGA made for band gaps": {"k_mesh": "6×6×6, shifted off Γ", "spin": "It was run without spin.", "outcome": "The dopant mixes so strongly with the host's conduction band that its electrons are neither clearly free nor clearly bound, so they are given no number, Fermi level or mass.", "conduction_edge": {"note": "It isn't well defined, since the dopant spreads its weight over levels that lie well apart.", "split_between": [{"shift_eV": -0.904, "weight_percent": 70}, {"shift_eV": 1.519, "weight_percent": 26}]}, "valence_edge": {"shift_eV": -0.133, "weight_kept_percent": 85, "on_the_dopant_percent": 1.7}}, "LAK, a meta-GGA made for gaps and bonding": {"k_mesh": "6×6×6, shifted off Γ", "spin": "It was run without spin.", "outcome": "The dopant mixes so strongly with the host's conduction band that its electrons are neither clearly free nor clearly bound, so they are given no number, Fermi level or mass.", "conduction_edge": {"note": "It isn't well defined, since the dopant spreads its weight over levels that lie well apart.", "split_between": [{"shift_eV": -0.877, "weight_percent": 67}, {"shift_eV": 1.287, "weight_percent": 26}]}, "valence_edge": {"shift_eV": -0.117, "weight_kept_percent": 85, "on_the_dopant_percent": 1.8}}}, "run_times": ["PBEsol relaxation of a doped cell in VASP, 6 runs (64 atoms): 161 to 1,050 s each on 16 vCPUs (AMD EPYC).", "r²SCAN relaxation of a doped cell in VASP, 3 runs (64 atoms): 2,309 to 5,500 s each on 32 vCPUs (AMD EPYC).", "r²SCAN relaxation of a doped cell in VASP (32 atoms): 347 s on 16 vCPUs (AMD EPYC).", "r²SCAN bands of the doped cell in VASP (32 atoms): 992 s on 32 vCPUs (Intel Xeon).", "r²SCAN stress of the doped cell in VASP (32 atoms): 1,753 s on 16 vCPUs (Intel Xeon).", "r²SCAN stress of the undoped cell in VASP (32 atoms): 1,135 s on 16 vCPUs (AMD EPYC).", "r²SCAN bands of the undoped cell in VASP (32 atoms): 1,056 s on 32 vCPUs (AMD EPYC).", "r²SCAN bands of the undoped cell with carriers in a uniform background in VASP (32 atoms): 588 s on 32 vCPUs (AMD EPYC).", "TASK bands of the doped cell in VASP (32 atoms): 558 s on 32 vCPUs (Intel Xeon).", "TASK bands of the undoped cell in VASP (32 atoms): 592 s on 32 vCPUs (AMD EPYC).", "TASK bands of the undoped cell with carriers in a uniform background in VASP (32 atoms): 490 s on 32 vCPUs (AMD EPYC).", "LAK bands of the doped cell in VASP (32 atoms): 639 s on 32 vCPUs (AMD EPYC).", "LAK bands of the undoped cell in VASP (32 atoms): 694 s on 32 vCPUs (AMD EPYC).", "LAK bands of the undoped cell with carriers in a uniform background in VASP (32 atoms): 502 s on 32 vCPUs (AMD EPYC).", "HSE06 bands of the doped cell in VASP (32 atoms): 2,220 s on 32 vCPUs (AMD EPYC).", "HSE06 bands of the undoped cell in VASP (32 atoms): 1,952 s on 32 vCPUs (AMD EPYC).", "HSE06 bands of the undoped cell with carriers in a uniform background in VASP (32 atoms): 1,876 s on 32 vCPUs (AMD EPYC)."]}